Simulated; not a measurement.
{"formula": "CeVO4", "space_group": "I4_1/amd", "property": "relaxed structure and ground state", "method": {"name": "HSEsol", "program": "dft", "in_general": "The crystal is relaxed with density functional theory in a plane-wave PAW code, using HSEsol, a hybrid of PBEsol with a quarter of exact exchange at short range, with spin. DFT starts from a learned potential's guess (PET-MAD or PET-OMat) where that lies near the starting structure, and from the starting structure too where the guess goes far. A few collinear magnetic orders are tried wherever a moment survives, and the relaxation keeps the starting symmetry unless such an order lowers it. All this is at 0 K, for perfectly ordered crystals, without zero-point energy, spin–orbit coupling, a Hubbard U or long-range dispersion forces. Here r²SCAN relaxes each crystal first and searches its magnetic orders. HSEsol then relaxes it again on a coarser k-mesh, and its energy is corrected to the usual mesh by the change that r²SCAN shows between the two. In HSE06, where we tested it, that leaves an error of about 2 meV per atom in an insulator, and up to 20 in a metal. Where both functionals give a crystal no moments and a gap of over 0.15 eV, and r²SCAN shows that the coarser mesh displaces its structure, that is corrected in the same way.", "caveats": ["Elemental Ce has several states of the f electrons in HSEsol, and we haven't checked that the lowest is found. So a formation energy is less sure than usual.", "HSEsol keeps HSE06's screening length, which HSE06's authors chose partly by its agreement with 13 solids' measured band gaps, and this crystal may have been among them."]}, "notes": ["Ce's 4f electrons are in the valence. Functionals often place such levels poorly, and we haven't tested HSEsol on them.", "Elemental Ce has several states of the f electrons in HSEsol, and we haven't checked that the lowest is found. So a formation energy is less sure than usual."], "caution": "Some of these results are doubtful; see the notes after them.", "values": {"volume_Å3_per_atom": 14.4, "density_g_per_cm3": 4.9, "formation_energy_eV_per_atom": -3.209, "band_gap_eV": 1.81, "magnetic_order": "antiferromagnetic", "net_spin_moment_μB_per_formula_unit": 0.0, "largest_atomic_spin_moment_μB": 0.94}, "structure": {"origin_choice": 2, "cell": {"a": 7.334, "c": 6.427}, "sites": [["Ce", "4a", 0, 0.75, 0.125], ["V", "4b", 0, 0.25, 0.375], ["O", "16h", 0, 0.0725, 0.2072]], "relaxed_in": "HSEsol", "starting_structure": "a measured one from the Crystallography Open Database", "before_relaxation": {"space_group": "I4_1/amd", "origin_choice": 2, "cell": {"a": 7.383, "c": 6.485}, "sites": [["Ce", "4a", 0, 0.75, 0.125], ["V", "4b", 0, 0.25, 0.375], ["O", "16h", 0, 0.0717, 0.2066]]}}, "measured": ["Measured at an unlisted temperature: a = 7.383 Å and c = 6.485 Å (Zeitschrift für Naturforschung B 45, 598, 1990; COD 7223689). The relaxed volume is 2.2% smaller. In the measured cell, the relaxed fractional coordinates put every atom within 0.01 Å of its measured place."], "notes_on_the_results": {"notes": ["Relaxed CeVO₄: space group I4_1/amd, 12 atoms in the primitive cell, 14.40 Å³ per atom, 4.90 g/cm³", "Neighbours: Ce has 8 O (4 at 2.42 and 4 at 2.50 Å) [distorted CeO₈ triangular dodecahedron]. V has 4 O at 1.69 Å [VO₄ tetrahedron, angles 101 to 114°]. O has 1 V at 1.69 Å and 2 Ce at 2.42 and 2.50 Å. The shortest Ce–V distance is 3.21 Å.", "Formation energy: −3.209 eV per atom, from fcc Ce (space group Fm-3m, ferromagnetic in the lowest state that our search found in HSEsol), bcc V (space group Im-3m, ferromagnetic in the lowest state that our search found in HSEsol, unlike the real metal) and O₂ molecules.", "Magnetism: antiferromagnetic, with no net moment. Spins are opposed in 1/4 of the Ce–Ce pairs at 4.00 Å. The spins form (101) layers 1.2 to 3.6 Å apart, two up and two down. The moments within atomic spheres, whose radii are about 0.4 of each atom's shortest bond and so grow with it, are Ce ±0.94 μB. r²SCAN's lowest order has no gap, so the orders were also searched in r²SCAN with a U, and its best with opposed spins was then relaxed in HSEsol, as were parallel spins. In HSEsol it lies 43 meV per Ce below them.", "The d or f electrons can settle in several states. Started from orbitals that a U had ordered, they end 8 meV per atom lower than from the usual start, before HSEsol moves any atom, and that state is given. The U itself isn't in the result.", "HSEsol began from r²SCAN's result, and ran on a coarser k-mesh. r²SCAN makes this crystal a metal, unlike HSEsol, so it can't correct the energy for that mesh, which may leave it off by a few meV per atom.", "r²SCAN had relaxed the crystal to 14.70 Å³ per atom.", "Band gap (HSEsol): 1.81 eV on the run's own k-mesh. The search for edges between its points didn't find this state of the orbitals again, so the gap may be smaller."], "on_the_method": {"caveats": ["The search for edges between its points didn't find this state of the orbitals again, so the gap may be smaller."]}}, "run_times": {"this_calculation": ["r²SCAN single point, 12 runs: from 7 s (12 atoms, 5×5×5 k-mesh, light settings) to 2.1 min (24 atoms, 48 k-points, spin-polarised, light settings) on 4 vCPUs, summing to 8.2 min.", "r²SCAN single point, 10 runs (spin-polarised): from 24 s (24 atoms, 64 k-points, light settings) to 6.5 min (24 atoms, 250 k-points) on 16 vCPUs, summing to 19 min.", "r²SCAN relaxation, 3 runs (spin-polarised): from 49 s (12 atoms, 6×6×6 k-mesh, 5 steps) to 7.4 min (24 atoms, 108 k-points, 6 steps) on 16 vCPUs, summing to 11 min.", "r²SCAN relaxation (24 atoms, 250 k-points, spin-polarised, 7 steps): 5.5 min on 32 vCPUs (AMD EPYC).", "r²SCAN+U single point, 13 runs: from 9 s (12 atoms, 32 k-points, light settings) to 1.9 min (12 atoms, 6×6×6 k-mesh, spin-polarised) on 4 vCPUs (AMD EPYC), summing to 9.3 min.", "r²SCAN+U search for the lowest filling of the orbitals, 2 runs (12 atoms, 3×3×3 k-mesh, spin-polarised, light settings): 15 to 92 s each on 4 vCPUs (AMD EPYC).", "HSEsol single point, 6 runs (spin-polarised): from 89 s (12 atoms, 4×4×4 k-mesh) to 14 min (24 atoms, 32 k-points) on 16 vCPUs, summing to 39 min.", "PBEsol+U single point, 6 runs (spin-polarised): from 7 s (12 atoms, 3×3×3 k-mesh) to 35 s (24 atoms, 9 k-points) on 4 vCPUs (AMD EPYC), summing to 1.7 min.", "PBEsol+U search for the lowest filling of the orbitals, 3 runs (spin-polarised, light settings): from 40 s (12 atoms, 3×3×3 k-mesh) to 2.7 min (24 atoms, 9 k-points) on 4 vCPUs (AMD EPYC), summing to 5.1 min.", "HSEsol relaxation, 3 runs (spin-polarised): from 12 min (12 atoms, 4×4×4 k-mesh, 6 steps) to 23 min (24 atoms, 32 k-points, 6 steps) on 16 vCPUs (AMD EPYC), summing to 57 min.", "r²SCAN single point with band energies, 2 runs (24 atoms, 256 k-points, spin-polarised): 1.8 min (bands at 14 k-points) and 3.2 min (bands at 219 k-points) on 16 vCPUs (AMD EPYC).", "HSEsol single point with band energies (24 atoms, 30 k-points, bands at 1 k-point, spin-polarised): 9.6 min on 16 vCPUs (AMD EPYC).", "Together these used 42 vCPU-hours."]}}